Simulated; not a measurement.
{"formula": "ScPt2Si3", "space_group": "C2/m", "property": "optical response and colour of a metal", "method": {"name": "r²SCAN", "program": "dft", "known_error": "In our tests on 21 metals, its reflectance near 633 nm missed the measured one by 4 percentage points in the median, but by 19 to 28 in copper, TiN and AuAl₂, and in an earlier test by 38 in VN."}, "notes": ["The spectrum is that of independent particles, without local fields or spin–orbit coupling. The free electrons' damping isn't calculated, but taken as 0.1 eV. The transitions between bands are smeared by 0.1 eV, and their lifetimes, which would smooth peaks and dips, are left out.", "A reflectance is a flat surface's at normal incidence, and the colour is that of its mirror reflection in daylight. They and ε are means over polarisations. The film is free-standing and has that mean ε, and the sunlight is AM1.5G. The sphere is far smaller than the wavelength, and a value for a range is a mean over photon energy. The dip is the lowest clear local minimum from 390 to 750 nm, and its place is only rough.", "The lowest plasmon is taken as the first energy at which ε₁ rises through zero with an ε₂ under 2, or under 5 if that zero is sharp. The strongest peak of energy loss can lie far higher. Over 8 eV ε₁ often grazes zero, so the plasmon can be many eV wide, and another zero could have counted. Its energy hasn't been tested against measurement."], "structure": {"cell": {"a": 5.67, "b": 5.603, "c": 12.69, "beta": 102.82}, "sites": [["Sc", "4i", 0.1526, 0, 0.7956], ["Pt", "4g", 0, 0.2505, 0], ["Pt", "4i", 0.4153, 0, 0.304], ["Si", "4i", 0.3076, 0, 0.117], ["Si", "8j", 0.1719, 0.2167, 0.4074]], "relaxed_in": "r²SCAN", "starting_structure": "a calculated one from the Alexandria database"}, "values": {"unscreened_plasma_energy_of_free_electrons_eV": 3.2, "least_unscreened_plasma_energy_over_polarisations_eV": 2.2, "polarisation_of_plasmon_and_onset": "in the direction in which the crystal conducts best", "lowest_plasmon_eV": 19.27, "interband_onset_eV": null, "reflectance_percent": {"450 nm": 46, "550 nm": 46, "633 nm": 45, "650 nm": 44}, "permittivity_at_633_nm": {"ε1": 10, "ε2": 16}, "dip_in_reflectance": {"wavelength_nm": 720, "reflectance_percent": 42}, "interband_ε2": {"0.5 eV": 48, "0.75 eV": 30, "1 eV": 22, "1.25 eV": 18, "1.5 eV": 15, "2 eV": 17, "3 eV": 17, "5 eV": 11}, "colour_CIELAB": {"L*": 74, "a*": -1, "b*": 0, "C*": 1}, "sunlight_absorbed_by_an_opaque_piece_percent": 50, "daylight_through_a_10_nm_film_percent": 25, "width_of_hyperbolic_range_eV": 0.0, "absorption_of_a_small_sphere_in_water_um2_per_um3": {"400 to 700 nm": 11, "700 to 1350 nm": 6.9}, "mean_interband_ε2_from_800_to_2500_nm": 24}, "ground_state": {"method": "r²SCAN", "program": "dft", "energy_above_hull_meV_per_atom": 39, "magnetic_order": "none"}, "notes_on_the_results": {"notes": ["The free electrons' plasma energy is 3.20 eV (3.7 at 3° from a, 3.5 along b and 2.2 nearly perpendicular to the ab plane). The plasmon is given for light polarised in the direction in which the crystal conducts best. That polarisation's ε₁ first rises through zero at 1.37 eV, but with an ε₂ of 12 that is too damped to count as a plasmon. The lowest zero that is sharp, or has little loss, is the plasmon at 19.27 eV.", "Up to 8 eV, the mean ε₂ of the transitions between bands has a local peak of 17 at 2.4 eV. For light polarised in the direction in which the crystal conducts best, the ε₂ of the transitions between bands is already over 1 at 0.3 eV, the lowest energy that is looked at, so no onset is given. A clear window, in which it stays under 1 just above the plasmon, is looked for only where the plasmon lies under 5 eV.", "At 633 nm, depending on the polarisation, the reflectance runs from 42 to 47%, a contrast of 5 points.", "The absorption of a small sphere of it in water has no strong, clear peak between 0.5 and 5 eV, but rises to 48 μm² per μm³ by 5 eV. The sphere's plasmon needs ε₁ near −3.5 and a small ε₂.", "From 3.39 eV to 4.91 eV, ε₁ is negative for one polarisation and positive for another, and that is the widest of several such stretches. But to count as hyperbolic it has to be larger in size than ε₂ in both, and no such range is 0.05 eV wide. Within that stretch it comes nearest at 3.83 eV, where ε is −1.7 + 12i at 22° from a and 1.6 + 12i along b."]}, "run_times": {"this_property": ["r²SCAN single point with independent-particle optics (12 atoms, 363 k-points, 150 bands, k·p interpolation between the k-points): 51 s on 16 vCPUs (AMD EPYC)."]}}